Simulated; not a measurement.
{"formula": "PbMn2O6", "space_group": "P-31m", "property": "effective masses", "method": {"name": "r²SCAN+U without spin–orbit coupling or phonons, as the bare bands' conductivity masses, averaged over each edge's carriers at 300 K", "program": "The DFT code and BoltzTraP2 26.3.1"}, "notes": ["A carrier's mass is the harmonic mean over directions.", "The distance to the next band is the least at one k-point, among the states within 0.1 eV of the edge.", "The masses are averaged over magnetic domains.", "Spin–orbit coupling on its heavy atoms can change the masses markedly.", "The moments are held in their order, which a real crystal may have lost at 300 K. Another order, even of nearly the same energy, can halve or double a heavy mass.", "These masses can depend strongly on the U, and with the same U two codes differed by a quarter in one of our tests. Real carriers in such a crystal may hop as small polarons, which are left out.", "The remaining notes are on the crystal's structure and ground state.", "In our tests on oxides, the gap in r²SCAN with a U missed measured ones by 0.5 eV on average, and was about as often too wide as too narrow.", "r²SCAN+U can choose the wrong magnetic order, or give one to a crystal that really has none."], "caution": "Some of these results are doubtful; see the notes after them.", "structure": {"cell": {"a": 4.934, "c": 4.577}, "sites": [["Pb", "1a", 0, 0, 0], ["Mn", "2d", "1/3", "2/3", 0.5], ["O", "6k", 0.3653, 0, 0.2737]], "relaxed_in": "r²SCAN+U (U = 1.7 eV on Mn)", "starting_structure": "a calculated one, made by putting other elements into a structure from the Materials Project or the Crystallography Open Database and relaxing it with the learned potential PET-OMat"}, "values": {"electron_mass_mₑ": 0.84, "electron_masses_by_direction_mₑ": {"in the ab plane": 1.0, "along c": 0.62}, "electron_density_of_states_mass_mₑ": 1.3, "effective_density_of_conduction_states_at_300_K_per_cm3": 3.9e+19, "distance_to_the_next_conduction_band_of_its_spin_eV": 0.24, "hole_mass_mₑ": 4.9, "hole_masses_by_direction_mₑ": {"in the ab plane": 5.3, "along c": 4.2}, "hole_density_of_states_mass_mₑ": 6.7, "effective_density_of_valence_states_at_300_K_per_cm3": 4.4e+20, "distance_to_the_next_valence_band_of_its_spin_eV": 0.02}, "ground_state": {"method": "r²SCAN+U", "program": "dft", "energy_above_hull_meV_per_atom": 0, "magnetic_order": "antiferromagnetic"}, "notes_on_the_results": {"notes": ["The gap of these bands, 1.18 eV, is well under HSE06's, 2.21, but HSE06 can overstate the gaps of such compounds, so either may be the nearer.", "The magnetic cell is twice as large as the crystal's primitive cell. That folds the bands, so the next band can be the same one, brought from another wavevector."], "on_the_method": {"known_error": "We have no test on magnets or on bands as narrow as its holes', whose masses depend strongly on the functional and the U, and whose real carriers often hop as small polarons."}}, "run_times": {"this_property": ["r²SCAN+U single point with band energies, 6 runs (18 atoms, 256 k-points, spin-polarised): from 19 s (bands at 2 k-points) to 53 s (bands at 320 k-points) on 16 vCPUs, summing to 3.5 min.", "BoltzTraP2, band interpolation and Boltzmann transport (18 atoms, 14 bands, 597 irreducible k-points): 9 s on 4 vCPUs (AMD EPYC).", "Together these used 57 vCPU-minutes."]}}